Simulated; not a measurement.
{"material": "amorphous SiO₂/largely crystalline HfO₂ with an oxide layer of 75% Ca and 25% Na", "family": "dipole layers between amorphous silica and largely crystalline hafnia", "design": {"dopant": "Ca", "codopant": "Na", "share": 25}, "added_cations_1e14_per_cm2": {"Ca": 5.44, "Na": 1.81}, "method": "Learned potentials made this structure. NEP89 quenched the two films, and PET-MAD relaxed them, and then, with every mass set to 25 u, melted the middle of the stack at 5000 K, held it at 3200 K for 4.5 ps, cooled it to 1400 K in 9 ps and then to 100 K, and relaxed it. r²SCAN at 500 eV (PAW, Γ point, dipole correction) then relaxed it for up to 12 steps, towards 0.12 eV/Å. Atoms tagged 0 stayed where the potentials put them, and those tagged 2 moved as one body. The undoped stacks' and crystalline oxides' values were calculated beforehand in the DFT code, with the same PAW files. A threshold shift is the vacuum step of a blank, which is the same stack with a layer of HfO₂, less this stack's.", "check_against_measurements": "This method missed its check: for six elements, differences between mean shifts were 0.32 V off, where 0.25 was allowed and predicting no change gives 0.44. That supports a large change's direction, and not its size. The other quantities are unchecked. No measured shift was compared for Ca. No measured shift was compared for Na.", "limits": "There is no silicon channel, gate metal or fixed charge, and the layer was put at the interface by hand. The potentials have no explicit long-range electrostatics. PET-MAD's energies favour large dipoles more than r²SCAN's do, so it probably exaggerates differences between layers. The slab's free faces can set its gap. The melt's height is fixed by an assumed volume for each oxide, which the added thickness mostly repeats.", "note": "This is one small glass. Its step scatters from glass to glass by 0.6 to 1.2 V, depending on the layer, so only the mean of many is a prediction. A state's shares are as the DFT code divides it among the atoms, and another division would give other shares.", "zero_of_the_shifts": "The blank only adds HfO₂ to HfO₂, which should shift nothing, yet its vacuum step lies 0.26 ± 0.05 V from that of the stack with no layer, for an unknown cause. So the zero of these shifts is unsure by about that much, and those from the blank were mostly more negative than the measured ones.", "threshold_shift_of_all_cells_V": {"mean": -1.138, "standard_error": 0.086, "cells": 128, "mean_from_the_stack_with_no_layer": -0.874}, "r2SCAN": {"vacuum_step_hafnia_less_silica_eV": -0.631, "slab_gap_eV": 4.236, "highest_filled_state_shares": {"Si": 0.0, "O": 0.96, "Hf": 0.04, "Na": 0.0, "Ca": 0.0}, "lowest_empty_state_shares": {"Si": 0.01, "O": 0.48, "Hf": 0.48, "Na": 0.01, "Ca": 0.02}, "threshold_shift_V": -0.909, "largest_force_left_eV_per_angstrom": 0.06, "dopants": {"Ca": {"effective_coordination_number": 4.82, "oxygen_bond_angstrom": 2.373, "share_of_its_oxygens_on_Si": 0.6, "share_of_its_oxygens_on_Hf": 0.6}, "Na": {"effective_coordination_number": 4.88, "oxygen_bond_angstrom": 2.407, "share_of_its_oxygens_on_Si": 0.2, "share_of_its_oxygens_on_Hf": 0.9}}, "Si_O_Si_bridges": 43, "oxygens_on_one_Si": 11, "O_O_bonds": 0}, "structure_from_the_learned_potentials": {"cell_angstrom": [10.5, 10.5, 29.0], "elements": "Si O Si O O O O Si Si Si O Si Si O O O O O Si O O O Si Si O O Si O O Si Si O Si O O O O O Si O O Si O O O O O Si Si O O O O Si Si O O O O O O Si Si O O O O Si O Si O O O Hf Hf O Hf Hf O Hf Hf O O O O O O O O O Hf Hf Hf O O O O O O O Hf Hf Hf Hf O O O O Hf O O O Hf O O Hf O O O O O Hf O O O O O Hf O O O O Hf O Hf Hf Hf Hf O O O O O Hf O Na Ca Ca Ca O Ca O O Ca Na O O O Ca", "tags": "111110010000110110011101010101100001001110000101001011000001110010111011222111211211211111222111121211121212111112122212112122121112111112111221111111111111111", "positions_angstrom": [[6.427, 6.553, 9.953], [9.347, 9.497, 15.3], [0.268, 3.846, 10.404], [4.747, 2.561, 12.875], [7.381, 0.162, 10.233], [4.228, 0.771, 6.24], [3.615, 0.023, 8.595], [0.079, 6.758, 10.383], [8.544, 1.323, 6.356], [1.654, 8.799, 6.86], [7.317, 7.693, 6.337], [6.32, 3.353, 6.392], [8.083, 7.757, 11.774], [7.003, 2.836, 10.392], [10.498, 6.438, 8.781], [7.002, 5.335, 10.84], [9.051, 7.31, 10.593], [3.289, 8.769, 6.691], [4.272, 9.977, 7.21], [6.614, 7.773, 11.063], [0.83, 0.058, 12.569], [8.481, 6.797, 13.029], [1.027, 1.058, 6.072], [5.68, 2.76, 9.454], [3.034, 5.487, 8.257], [4.902, 1.607, 10.297], [7.544, 6.204, 6.98], [0.995, 7.813, 11.131], [8.376, 9.32, 8.22], [4.916, 1.282, 11.911], [7.948, 4.023, 10.866], [3.107, 3.1, 7.366], [0.102, 6.146, 7.202], [7.594, 2.522, 5.808], [7.888, 10.376, 5.94], [0.504, 2.6, 11.434], [9.104, 5.886, 6.673], [1.35, 9.315, 8.402], [0.33, 0.861, 11.208], [9.921, 0.171, 9.979], [0.363, 5.298, 11.128], [2.081, 4.222, 7.902], [1.308, 1.248, 7.677], [0.946, 4.78, 6.894], [2.177, 1.953, 5.293], [3.854, 0.089, 12.212], [8.712, 1.345, 8.001], [7.831, 0.281, 11.804], [7.343, 9.203, 6.94], [6.665, 4.953, 6.4], [8.449, 4.061, 12.422], [1.139, 9.95, 5.813], [6.399, 0.648, 12.499], [3.852, 5.387, 9.702], [8.544, 0.18, 9.124], [5.803, 9.532, 7.332], [6.145, 2.661, 7.871], [0.892, 7.412, 6.552], [7.179, 6.339, 8.559], [9.222, 3.871, 9.882], [1.348, 3.674, 9.233], [8.488, 0.317, 15.725], [2.012, 0.276, 8.788], [4.918, 3.121, 5.555], [3.157, 5.482, 11.131], [10.025, 1.533, 5.711], [1.757, 0.734, 10.29], [8.149, 5.245, 13.559], [4.82, 4.108, 9.559], [3.613, 2.255, 6.066], [4.839, 6.721, 9.67], [8.278, 9.26, 12.362], [1.939, 9.721, 21.858], [8.945, 8.05, 22.988], [0.206, 5.613, 21.38], [0.287, 6.369, 19.454], [8.967, 2.734, 20.799], [5.157, 9.398, 16.483], [8.955, 4.624, 21.885], [2.585, 7.413, 15.246], [5.572, 5.802, 15.602], [7.196, 6.805, 23.116], [6.609, 5.269, 13.943], [7.243, 1.221, 20.558], [5.444, 1.658, 22.562], [4.308, 0.31, 17.648], [1.283, 9.303, 18.779], [5.585, 5.785, 17.645], [0.555, 3.804, 16.758], [8.772, 2.832, 18.602], [3.686, 0.322, 22.395], [7.188, 0.322, 22.407], [5.443, 8.058, 22.982], [3.668, 8.72, 19.477], [3.702, 3.664, 20.495], [8.386, 1.539, 14.709], [2.042, 2.298, 18.89], [3.698, 9.244, 23.698], [9.165, 8.857, 18.194], [8.946, 1.654, 22.578], [0.284, 9.519, 16.937], [2.615, 0.224, 13.909], [2.829, 0.22, 18.821], [3.706, 5.616, 21.378], [3.548, 6.056, 19.366], [1.945, 1.658, 22.56], [5.636, 2.905, 18.699], [1.934, 7.151, 21.181], [10.403, 5.571, 16.174], [3.661, 1.084, 20.518], [7.178, 6.236, 19.446], [1.342, 0.709, 17.227], [1.914, 2.777, 20.872], [5.456, 4.63, 21.875], [0.978, 7.249, 17.071], [0.185, 0.32, 22.405], [5.436, 7.15, 21.176], [3.696, 6.803, 23.119], [6.948, 0.072, 16.238], [0.191, 9.24, 23.707], [2.029, 2.081, 14.042], [5.219, 7.356, 19.047], [7.185, 9.243, 23.707], [3.629, 7.931, 16.995], [1.955, 4.628, 21.877], [0.196, 6.799, 23.125], [7.226, 3.802, 20.372], [7.211, 5.614, 21.378], [0.206, 3.77, 20.254], [6.459, 3.859, 16.215], [1.532, 9.338, 15.231], [5.445, 9.723, 21.846], [7.008, 4.165, 18.093], [5.741, 7.767, 15.315], [0.208, 2.289, 17.978], [8.993, 7.103, 18.951], [5.484, 2.745, 20.757], [1.942, 8.053, 22.987], [9.386, 0.752, 17.076], [8.805, 5.825, 17.387], [0.095, 1.282, 20.529], [8.949, 7.147, 21.18], [8.939, 9.717, 21.861], [2.086, 7.491, 18.969], [6.23, 8.787, 18.196], [3.653, 3.9, 18.159], [0.074, 8.547, 13.465], [3.096, 4.03, 13.145], [6.089, 1.978, 14.837], [4.393, 0.03, 14.934], [10.123, 2.51, 13.708], [9.223, 4.823, 14.682], [9.107, 1.209, 12.04], [7.581, 0.12, 18.57], [5.41, 9.032, 13.401], [3.098, 8.244, 13.526], [3.691, 5.58, 15.019], [0.9, 6.489, 14.628], [3.123, 7.956, 11.352]]}, "structure_after_r2SCAN": {"cell_angstrom": [10.5, 10.5, 29.0], "elements": "Si O Si O O O O Si Si Si O Si Si O O O O O Si O O O Si Si O O Si O O Si Si O Si O O O O O Si O O Si O O O O O Si Si O O O O Si Si O O O O O O Si Si O O O O Si O Si O O O Hf Hf O Hf Hf O Hf Hf O O O O O O O O O Hf Hf Hf O O O O O O O Hf Hf Hf Hf O O O O Hf O O O Hf O O Hf O O O O O Hf O O O O O Hf O O O O Hf O Hf Hf Hf Hf O O O O O Hf O Na Ca Ca Ca O Ca O O Ca Na O O O Ca", "tags": "111110010000110110011101010101100001001110000101001011000001110010111011222111211211211111222111121211121212111112122212112122121112111112111221111111111111111", "positions_angstrom": [[6.397, 6.624, 9.922], [9.242, 9.821, 15.152], [0.224, 3.92, 10.366], [4.669, 2.676, 12.758], [7.35, 0.227, 10.188], [4.228, 0.771, 6.24], [3.615, 0.023, 8.595], [0.067, 6.812, 10.372], [8.544, 1.323, 6.356], [1.654, 8.799, 6.86], [7.317, 7.693, 6.337], [6.32, 3.353, 6.392], [8.049, 7.861, 11.714], [6.986, 2.906, 10.391], [10.498, 6.438, 8.781], [6.945, 5.417, 10.835], [9.042, 7.375, 10.568], [3.289, 8.769, 6.691], [4.272, 9.977, 7.21], [6.597, 7.878, 10.974], [0.792, 0.156, 12.524], [8.413, 6.918, 12.986], [1.027, 1.058, 6.072], [5.675, 2.818, 9.438], [3.034, 5.487, 8.257], [4.871, 1.661, 10.226], [7.544, 6.204, 6.98], [0.977, 7.886, 11.088], [8.376, 9.32, 8.22], [4.857, 1.369, 11.842], [7.91, 4.119, 10.84], [3.107, 3.1, 7.366], [0.102, 6.146, 7.202], [7.594, 2.522, 5.808], [7.888, 10.376, 5.94], [0.446, 2.665, 11.375], [9.104, 5.886, 6.673], [1.35, 9.315, 8.402], [0.283, 0.941, 11.172], [9.907, 0.162, 9.981], [0.35, 5.354, 11.124], [2.081, 4.222, 7.902], [1.308, 1.248, 7.677], [0.946, 4.78, 6.894], [2.177, 1.953, 5.293], [3.795, 0.18, 12.12], [8.712, 1.345, 8.001], [7.782, 0.386, 11.762], [7.343, 9.203, 6.94], [6.665, 4.953, 6.4], [8.425, 4.18, 12.388], [1.139, 9.95, 5.813], [6.344, 0.757, 12.435], [3.856, 5.447, 9.685], [8.544, 0.18, 9.124], [5.803, 9.532, 7.332], [6.145, 2.661, 7.871], [0.892, 7.412, 6.552], [7.179, 6.339, 8.559], [9.179, 3.982, 9.841], [1.324, 3.702, 9.223], [8.361, 0.617, 15.593], [2.012, 0.276, 8.788], [4.918, 3.121, 5.555], [3.149, 5.565, 11.102], [10.025, 1.533, 5.711], [1.723, 0.793, 10.259], [8.06, 5.373, 13.504], [4.842, 4.181, 9.532], [3.613, 2.255, 6.066], [4.818, 6.793, 9.619], [8.232, 9.364, 12.302], [1.625, 10.054, 21.685], [8.631, 8.383, 22.815], [-0.108, 5.946, 21.207], [-0.06, 6.727, 19.292], [8.645, 3.067, 20.635], [5.096, 9.635, 16.321], [8.641, 4.957, 21.712], [2.451, 7.624, 15.186], [5.458, 6.062, 15.446], [6.882, 7.138, 22.943], [6.5, 5.402, 13.809], [6.942, 1.555, 20.394], [5.13, 1.991, 22.389], [4.167, 0.539, 17.465], [1.076, 9.667, 18.642], [5.336, 6.015, 17.471], [0.382, 4.132, 16.76], [8.482, 3.131, 18.451], [3.372, 0.655, 22.222], [6.874, 0.655, 22.234], [5.129, 8.391, 22.808], [3.419, 9.041, 19.284], [3.391, 4.006, 20.329], [8.248, 1.832, 14.574], [1.813, 2.594, 18.764], [3.384, 9.577, 23.525], [8.997, 9.191, 18.022], [8.632, 1.987, 22.405], [0.144, 9.854, 16.799], [2.538, 0.392, 13.824], [2.677, 0.533, 18.626], [3.392, 5.95, 21.205], [3.24, 6.385, 19.189], [1.631, 1.991, 22.387], [5.315, 3.198, 18.537], [1.62, 7.484, 21.008], [10.228, 5.861, 16.114], [3.429, 1.408, 20.35], [6.872, 6.534, 19.274], [1.177, 1.049, 17.054], [1.617, 3.117, 20.712], [5.142, 4.963, 21.702], [0.91, 7.525, 16.967], [-0.129, 0.653, 22.232], [5.122, 7.483, 21.003], [3.382, 7.136, 22.946], [6.838, 0.345, 16.118], [-0.123, 9.573, 23.534], [1.952, 2.259, 13.929], [4.935, 7.644, 18.819], [6.871, 9.576, 23.534], [3.653, 8.157, 16.818], [1.641, 4.961, 21.704], [-0.118, 7.132, 22.952], [6.908, 4.12, 20.216], [6.897, 5.947, 21.205], [-0.093, 4.093, 20.076], [6.289, 4.098, 16.077], [1.448, 9.58, 15.158], [5.131, 10.056, 21.673], [6.727, 4.414, 17.964], [5.771, 8.005, 15.16], [-0.026, 2.572, 17.909], [8.649, 7.467, 18.771], [5.16, 3.062, 20.592], [1.628, 8.386, 22.814], [9.225, 1.074, 16.947], [8.579, 6.228, 17.188], [-0.229, 1.613, 20.324], [8.635, 7.48, 21.007], [8.625, 10.05, 21.688], [1.776, 7.825, 18.907], [6.103, 9.043, 18.09], [3.345, 4.252, 17.953], [-0.028, 8.712, 13.403], [3.043, 4.186, 13.057], [5.964, 2.224, 14.725], [4.342, 0.256, 14.787], [10.058, 2.707, 13.636], [9.12, 4.98, 14.645], [9.068, 1.304, 11.984], [7.399, 0.434, 18.45], [5.335, 9.196, 13.282], [2.985, 8.45, 13.472], [3.577, 5.83, 14.867], [0.729, 6.75, 14.556], [3.082, 8.117, 11.309]]}, "run_times": ["melt and quench of 2 cells with the learned potential PET-MAD, 64 runs (159 atoms): 2,047 to 5,089 s each on 4 vCPUs (AMD EPYC, Intel Xeon).", "r²SCAN relaxation, 128 runs (159 atoms): 94 to 1,174 s each on 16 vCPUs (AMD EPYC, Intel Xeon).", "HSE06 single point, 4 runs (159 atoms): 416 to 817 s each on 16 vCPUs (AMD EPYC, Intel Xeon)."]}